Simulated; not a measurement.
{"formula": "Ti8CN7", "space_group": "Fm-3m", "property": "phonon spectrum", "method": {"name": "harmonic phonons by finite displacements in r²SCAN", "program": "The DFT code for the forces and phonopy 4.13 for the interpolation, with our own scripts for the force constants and sums", "known_error": "In our tests on crystals that r²SCAN makes metals without moments, the entropy at 298 K was typically 2% from the measured one and at worst 13% too low (13 crystals), the highest optical frequency at Γ, without any longitudinal shift, typically 4% and at worst 14% (14), and the zone's boundary wasn't tested."}, "notes": ["The force constants are from frozen waves at 3 distinct wavevectors, on a superlattice that is at least 12 Å across.", "The electrons are smeared by 0.15 eV, which weakens any anomaly that comes from the Fermi surface.", "The sums over the modes are given whether or not the crystal survives to each temperature, and leave out anharmonicity, thermal expansion and the electrons' part.", "The k-points can move a metal's low modes far: in our tests a denser mesh raised one by half in one metal, and made a large imaginary one real in another.", "An instability that the Fermi surface causes between the calculated wavevectors could be missed, as could a weak one to a uniform strain.", "The Debye temperature is that of a Debye spectrum with the same mean frequency, and can lie far from the usual one, which rests on the sound waves.", "The dispersion's lines are in the reciprocal axes of the conventional cell, and run from Γ up to the wave that doubles the primitive cell. A point with * is interpolated, which is least sure for the lowest branches, and can make a real mode imaginary."], "structure": {"cell": {"a": 8.488}, "sites": [["Ti", "8c", 0.25, 0.25, 0.25], ["Ti", "24e", 0.2475, 0, 0], ["C", "4a", 0, 0, 0], ["N", "4b", 0.5, 0.5, 0.5], ["N", "24d", 0, 0.25, 0.25]], "relaxed_in": "r²SCAN", "starting_structure": "an ordered model of a disordered alloy, made by putting other elements into a structure from the Materials Project or the Crystallography Open Database and relaxing it with the learned potential PET-OMat"}, "values": {"has_imaginary_modes": false, "highest_frequency_cm-1": 677, "optical_frequencies_at_gamma_cm-1": [179, 179, 179, 190, 190, 190, 230, 230, 273, 273, 273, 276, 276, 276, 310, 310, 310, 323, 323, 323, 352, 501, 501, 501, 523, 523, 523, 526, 526, 526, 531, 531, 551, 551, 551, 554, 554, 554, 588, 588, 588, 599, 677, 677, 677], "frequencies_at_zone_boundary_cm-1": {"X": [168, 169, 173, 173, 177, 205, 205, 208, 208, 210, 253, 265, 268, 270, 270, 275, 278, 278, 297, 297, 307, 307, 312, 333, 499, 499, 506, 511, 513, 513, 519, 519, 529, 530, 535, 535, 536, 536, 545, 550, 557, 567, 567, 574, 585, 649, 665, 665], "L": [170, 170, 179, 179, 239, 239, 241, 241, 241, 244, 244, 251, 262, 262, 266, 266, 286, 298, 328, 328, 330, 330, 337, 352, 500, 500, 523, 532, 532, 534, 534, 534, 536, 536, 550, 551, 551, 557, 562, 566, 566, 568, 571, 573, 573, 658, 670, 670]}, "dispersion_cm-1": {"(ζ, 0, 0)": {"ζ = 0": [0, 0, 0, 179, 179, 179, 190, 190, 190, 230, 230, 273, 273, 273, 276, 276, 276, 310, 310, 310, 323, 323, 323, 352, 501, 501, 501, 523, 523, 523, 526, 526, 526, 531, 531, 551, 551, 551, 554, 554, 554, 588, 588, 588, 599, 677, 677, 677], "ζ = 1/2*": [99, 99, 181, 186, 189, 189, 215, 215, 223, 225, 236, 238, 256, 274, 274, 296, 296, 304, 312, 312, 315, 315, 324, 349, 503, 503, 505, 522, 522, 527, 529, 529, 530, 534, 534, 546, 546, 548, 548, 553, 562, 577, 577, 587, 588, 662, 673, 673], "ζ = 1": [168, 169, 173, 173, 177, 205, 205, 208, 208, 210, 253, 265, 268, 270, 270, 275, 278, 278, 297, 297, 307, 307, 312, 333, 499, 499, 506, 511, 513, 513, 519, 519, 529, 530, 535, 535, 536, 536, 545, 550, 557, 567, 567, 574, 585, 649, 665, 665]}, "(ζ, ζ, 0)": {"ζ = 0": [0, 0, 0, 179, 179, 179, 190, 190, 190, 230, 230, 273, 273, 273, 276, 276, 276, 310, 310, 310, 323, 323, 323, 352, 501, 501, 501, 523, 523, 523, 526, 526, 526, 531, 531, 551, 551, 551, 554, 554, 554, 588, 588, 588, 599, 677, 677, 677], "ζ = 1/2*": [143, 149, 195, 196, 203, 219, 220, 224, 229, 232, 242, 250, 252, 266, 290, 293, 295, 305, 309, 317, 321, 322, 323, 345, 497, 506, 511, 526, 527, 529, 531, 533, 533, 534, 540, 544, 546, 552, 556, 562, 564, 565, 576, 578, 578, 660, 667, 668], "ζ = 1": [168, 169, 173, 173, 177, 205, 205, 208, 208, 210, 253, 265, 268, 270, 270, 275, 278, 278, 297, 297, 307, 307, 312, 333, 499, 499, 506, 511, 513, 513, 519, 519, 529, 530, 535, 535, 536, 536, 545, 550, 557, 567, 567, 574, 585, 649, 665, 665]}, "(ζ, ζ, ζ)": {"ζ = 0": [0, 0, 0, 179, 179, 179, 190, 190, 190, 230, 230, 273, 273, 273, 276, 276, 276, 310, 310, 310, 323, 323, 323, 352, 501, 501, 501, 523, 523, 523, 526, 526, 526, 531, 531, 551, 551, 551, 554, 554, 554, 588, 588, 588, 599, 677, 677, 677], "ζ = 1/4*": [99, 99, 171, 193, 193, 204, 206, 206, 206, 239, 239, 268, 268, 269, 272, 284, 284, 318, 318, 320, 321, 321, 325, 353, 501, 501, 512, 528, 528, 530, 530, 530, 532, 534, 534, 551, 551, 554, 556, 556, 556, 580, 584, 584, 590, 668, 674, 674], "ζ = 1/2": [170, 170, 179, 179, 239, 239, 241, 241, 241, 244, 244, 251, 262, 262, 266, 266, 286, 298, 328, 328, 330, 330, 337, 352, 500, 500, 523, 532, 532, 534, 534, 534, 536, 536, 550, 551, 551, 557, 562, 566, 566, 568, 571, 573, 573, 658, 670, 670]}}, "density_of_states": {"bin_width_cm-1": 40, "percent_of_modes": [0, 0, 1, 1, 8, 10, 10, 14, 5, 0, 0, 0, 7, 26, 11, 0, 6]}, "mean_frequency_cm-1": 405, "mean_frequency_by_element_cm-1": {"Ti": 265, "C": 642, "N": 530}, "debye_temperature_of_the_mean_frequency_K": 776, "widest_gap_cm-1": 143, "branch_groups": [{"branches": 24, "range_cm-1": [0, 353], "kinetic_energy_percent": {"Ti": 96}}, {"branches": 21, "range_cm-1": [496, 599], "kinetic_energy_percent": {"N": 95}}, {"branches": 3, "range_cm-1": [649, 677], "kinetic_energy_percent": {"C": 91}}], "zero_point_energy_meV_per_atom": 75.2, "vibrational_free_energy_meV_per_atom": {"50 K": 75, "100 K": 75, "200 K": 70, "298 K": 58, "600 K": -12, "1000 K": -160}, "vibrational_entropy_J_per_K_mol_atoms": {"50 K": 0.2, "100 K": 2.0, "200 K": 8.2, "298 K": 14.5, "600 K": 29.1, "1000 K": 41.2}, "isochoric_heat_capacity_J_per_K_mol_atoms": {"50 K": 0.8, "100 K": 5.1, "200 K": 13.3, "298 K": 18.1, "600 K": 22.8, "1000 K": 24.2}, "isochoric_specific_heat_at_298_K_J_per_g_K": 0.586, "mean_on_site_force_constant_N_per_m": {"Ti": 215, "C": 298, "N": 236}, "rms_displacement_along_one_axis_at_298_K_Å": {"Ti": 0.056, "C": 0.056, "N": 0.057}, "rms_displacement_along_one_axis_at_0_K_Å": {"Ti": 0.038, "C": 0.048, "N": 0.049}}, "ground_state": {"method": "r²SCAN", "program": "dft", "energy_above_hull_meV_per_atom": 1, "magnetic_order": "none"}, "notes_on_the_results": {"notes": ["The zone's boundary is listed only where a wave doubles the cell. The softest mode there has 100% of its kinetic energy on Ti, and moves the atoms mostly along the wavevector. Ti moves furthest."]}, "run_times": {"this_property": ["r²SCAN single point (16 atoms, 8×8×8 k-mesh): 12 s on 4 vCPUs (AMD EPYC).", "r²SCAN single point, 17 runs: from 31 s (16 atoms, 8×8×8 k-mesh) to 1.7 min (32 atoms, 256 k-points) on 16 vCPUs (AMD EPYC), summing to 20 min.", "phonopy, phonon spectrum and thermal properties from given force constants (16 atoms): 2 s on 4 vCPUs (AMD EPYC).", "phonopy, phonon density of states from given force constants (16 atoms): 2 s on 4 vCPUs (AMD EPYC).", "phonopy, phonon dispersion from given force constants (16 atoms): 2 s on 4 vCPUs (AMD EPYC).", "Together these used 5.2 vCPU-hours."]}}